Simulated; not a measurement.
{"formula": "FeF2·2H2O", "space_group": "C2/m", "property": "electric field gradients and quadrupole couplings", "method": {"name": "r²SCAN+U+rVV10 (U = 2.5 eV on Fe)", "program": "dft", "known_error": "In our tests on 74 crystals, none a known magnet or with a U, 83 quadrupole couplings lay typically 10% from the measured ones, but small ones can be far off, and in four salts with nearly degenerate d orbitals Fe's Mössbauer splittings were mostly 1.6 to 3 times too large."}, "notes": ["The gradients are for atoms at rest. Vzz is the tensor's principal value of largest size. A coupling is the size of eQVzz/h, for the isotope's tabulated quadrupole moment Q (Stone, IAEA, INDC(NDS)-0833, 2021).", "The gradients are those of the magnetic state, whose order, uneven filling of the orbitals or slight distortion can give a site a gradient or an asymmetry that the structure's symmetry forbids. Where it makes a site's atoms differ, the largest is given. An NQR line leaves out the hyperfine field of that order, which would split it.", "Our tests had no ²H. Where water or a CH₃, NH₃ or NH₄ group turns, a measured coupling is an average, and can be far smaller.", "The remaining notes are on the crystal's structure and ground state.", "In our tests on oxides, the gap in r²SCAN with a U missed measured ones by 0.5 eV on average, and was about as often too wide as too narrow.", "r²SCAN+U+rVV10 can choose the wrong magnetic order, or give one to a crystal that really has none."], "caution": "The crystal's structure or ground state is in some doubt; see the notes after the results.", "values": {"sites": {"Fe": {"Vzz_1e21_V_per_m2": 19.8, "asymmetry": 0.38}, "O": {"Vzz_1e21_V_per_m2": -14.9, "asymmetry": 0.63, "Vzz_axis": "at 90° to the line to its nearest atom, an H", "isotope": "17O", "quadrupole_coupling_size_MHz": 9.21, "highest_NQR_line_MHz": 2.59}, "H": {"Vzz_1e21_V_per_m2": 3.55, "asymmetry": 0.14, "isotope": "2H", "quadrupole_coupling_size_MHz": 0.245, "highest_NQR_line_MHz": 0.193}, "F": {"Vzz_1e21_V_per_m2": -3.83, "asymmetry": 0.26}}}, "structure": {"cell": {"a": 6.292, "b": 7.805, "c": 3.176, "beta": 100.72}, "sites": [["Fe", "2a", 0, 0, 0], ["O", "4g", 0, 0.2666, 0], ["H", "8j", 0.1044, 0.3406, 0.1807], ["F", "4i", 0.2208, 0, 0.5969]], "relaxed_in": "r²SCAN+U+rVV10 (U = 2.5 eV on Fe)", "starting_structure": "a calculated one, made by putting other elements into a structure from the Materials Project or the Crystallography Open Database and relaxing it with the learned potential PET-OMat"}, "ground_state": {"method": "r²SCAN+U+rVV10", "program": "dft", "energy_above_hull_meV_per_atom": 0, "magnetic_order": "antiferromagnetic"}, "notes_on_the_results": {"notes": ["By Löwdin's projections, O's p orbital along the axis of Vzz holds 1.96 electrons, and the two across it 1.58 each on average. These counts move charge from anions to cations, so they compare only between sites with like neighbours, and to about 0.03 electron. In our tests such counts followed large changes of a gradient, but not always those of about 10%.", "The remaining notes are on the crystal's structure and ground state.", "The electrons with a U may settle in several states, and this is the lowest that a search found in this cell."]}, "run_times": {"this_property": ["r²SCAN+U+rVV10 single point with electric field gradients (18 atoms, 240 k-points, spin-polarised): 16 s on 16 vCPUs (Intel Xeon).", "r²SCAN+U+rVV10 single point (18 atoms, 240 k-points, spin-polarised): 9 s on 16 vCPUs (AMD EPYC).", "Together these used 6.7 vCPU-minutes."]}}